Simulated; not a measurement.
{"formula": "MgSiP0.233As1.767", "space_group": "I-42d", "property": "random alloy", "of": {"alloy": "MgSi(P1-xAsx)2", "x": 0.883}, "method": {"name": "r²SCAN on a special quasirandom cell of 120 atoms, at 0 K and without the entropy of mixing; the gap is HSE06's without spin–orbit coupling, self-consistent on one k-point, plus what a dense mesh adds in the end members, and with degenerate band edges averaged", "program": "The DFT code, and icet 4.0 for the arrangement", "known_error": "In our tests on 14 alloys of tetrahedral semiconductors, the gap (with spin–orbit coupling, where that was calculated) was on average 0.2 eV narrower than the measured one (mostly at low temperature); outside the nitrides the bowing was on average 0.1 eV off, and usually too small; and six alloys' interaction parameters lay on average 0.03 eV from those fitted to phase diagrams, usually above."}, "notes": ["A point with no name holds a band edge of an end member, and in the alloy may lie on a valley's slope.", "The distances are means over each shared site's 4 nearest atoms.", "The formation energy is relative to hcp Mg, diamond Si, black As (not its usual form) and black P (measured enthalpies usually start from red P or else from white P, which lies higher).", "Coordinates of k are in the reciprocal axes of the conventional cell."], "values": {"band_gap_eV": 1.81, "band_gap_with_spin_orbit_eV": 1.77, "gap_type": "direct", "valence_top_at": "Γ", "conduction_bottom_at": "Γ", "gaps_to_the_conduction_edge_at_other_points_eV": {"near k = (0.1, 0, 1)": 2.16}, "bowing_at_this_x_eV": 0.2, "end_members_gaps_in_this_structure_eV": {"MgSiP2": 2.0, "MgSiAs2": 1.81}, "mixing_energy_meV_per_atom": 1.8, "interaction_parameter_eV_per_shared_site": 0.035, "formation_energy_eV_per_atom": -0.432, "density_g_per_cm3": 3.45, "volume_Å3_per_atom": 23.07, "volume_above_vegards_law_percent": 0.0, "mean_nearest_neighbour_distances_Å": {"Mg–P": 2.56, "Mg–As": 2.61, "Si–P": 2.27, "Si–As": 2.36}}, "structure": {"cell": {"a": 5.893, "c": 10.631}, "sites": [["Mg", "4a", 0, 0, 0], ["Si", "4b", 0, 0, 0.5], [{"P": 0.117, "As": 0.883}, "8d", 0.2873, 0.25, 0.125]], "relaxed_in": "r²SCAN", "starting_structure": "one between the relaxed MgSiP2 and MgSiAs2, both begun in the structure of MgSiP2, which is a calculated one from the Open Quantum Materials Database"}, "ground_state": {"method": "r²SCAN", "program": "dft", "energy_above_hull_meV_per_atom": 2}, "notes_on_the_results": {"notes": ["The gap with spin–orbit coupling is HSE06's, less the 0.04 eV that the coupling takes from r²SCAN's gap in this cell.", "The structure is the supercell's average, in MgSiP2's symmetry, and the atoms lie up to 0.11 Å from its sites. A learned potential took the relaxation's first steps, and DFT finished it."]}, "run_times": {"this_property": ["r²SCAN single point, 2 runs (8 atoms): 9 s (245 k-points) and 12 s (75 k-points, spin-polarised) on 4 vCPUs (Intel Xeon).", "r²SCAN relaxation (8 atoms, 75 k-points, 5 steps): 9 s on 4 vCPUs (Intel Xeon 6975P-C).", "r²SCAN single point with band energies, 2 runs (8 atoms, 75 k-points): 7 s (bands at 3 k-points) and 12 s (bands at 59 k-points) on 4 vCPUs (Intel Xeon).", "The learned potential PET-MAD, first guess at the structure, which DFT may not use (8 atoms): 15 s on 4 vCPUs (AMD EPYC).", "r²SCAN single point, 4 runs (8 atoms): from 11 s (75 k-points, spin-polarised) to 23 s (120 k-points) on 4 vCPUs (Intel Xeon), summing to 58 s.", "r²SCAN relaxation (8 atoms, 75 k-points, 5 steps): 10 s on 4 vCPUs (Intel Xeon).", "r²SCAN relaxation (120 atoms, 2×2×2 k-mesh, 4 steps): 2.6 min on 16 vCPUs (Intel Xeon).", "r²SCAN single point with band energies, 4 runs (8 atoms): from 7 s (75 k-points, bands at 11 k-points) to 10 s (75 k-points, bands at 38 k-points) on 4 vCPUs (Intel Xeon), summing to 31 s.", "r²SCAN single point with band energies (120 atoms, 1 k-point, bands at 9 k-points): 1.8 min on 16 vCPUs (Intel Xeon).", "The learned potential PET-MAD, relaxations of the shaken end members, with the choice of their supercell (120 atoms): 49 s on 4 vCPUs (Intel Xeon).", "HSE06 single point with band energies, 4 runs (8 atoms, bands at 6 k-points): from 11 s (75 k-points) to 34 s (15 k-points) on 16 vCPUs, summing to 83 s.", "icet and the learned potential PET-MAD, search for a special quasirandom structure, and its relaxation to start DFT from (120 atoms): 47 s on 4 vCPUs (Intel Xeon).", "r²SCAN+SOC single point with band energies, 2 runs (8 atoms, 15 k-points, bands at 6 k-points): 11 to 17 s each on 4 vCPUs (Intel Xeon).", "r²SCAN+SOC single point with band energies (120 atoms, 1 k-point, bands at 1 k-point): 2.6 min on 16 vCPUs (Intel Xeon).", "HSE06 single point with unfolded bands (120 atoms, 1 k-point, bands at 3 k-points): 40 min on 32 vCPUs (Intel Xeon).", "Together these used 24 vCPU-hours.", "Its runs, timed or not, include those on its pure end members."]}}